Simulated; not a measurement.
{"formula": "TlHgAsS3", "space_group": "Cmce", "property": "surface energy and band edges", "of": {"face": "(1 1 0)", "termination": "Tl, with S at 0.25 Å and 2 S at 1.19 Å beneath it as cut"}, "method": {"name": "r²SCAN+rVV10 on a slab, with HSE06 for the band edges that are marked so", "program": "dft", "known_error": "In our tests on ten faces, ionisation energies were on average 0.4 eV off in HSE06 and 0.8 in r²SCAN, and up to 1.1 and 1.7 too low (MgO), and seven faces' affinities 0.3 and 0.4 eV off on average, and up to 0.9 and 1.2; the surface energy is untested."}, "notes": ["The cut isn't flat, but goes round some atoms.", "The slab is bare and stoichiometric. A learned potential (PET-OMat) chose its cut and starting positions, from which r²SCAN+rVV10 relaxed it, with its middle held. A reconstruction may have been missed.", "The remaining notes are on the crystal's structure and ground state.", "The gap in r²SCAN+rVV10 is typically 20 to 30% too narrow, by our tests."], "caution": "Some of these results are doubtful; see the notes after them.", "values": {"surface_energy_J_per_m2": 0.37, "ionisation_energy_eV": 5.55, "electron_affinity_eV": 4.02, "ionisation_energy_hse06_eV": 5.8, "electron_affinity_hse06_eV": 3.73, "gap_at_face_eV": 1.52, "tensile_surface_stress_averaged_over_directions_N_per_m": 0.2, "outer_atoms_move_out_from_slab_middle_A": {"Tl": 0.13}}, "structure": {"cell": {"a": 8.156, "b": 9.096, "c": 16.223}, "sites": [["Tl", "8f", 0, 0.1627, 0.0498], ["Hg", "8e", 0.25, 0.3313, 0.25], ["As", "8f", 0, 0.0768, 0.3917], ["S", "8f", 0, 0.1403, 0.2591], ["S", "16g", 0.2191, 0.0774, 0.606]], "relaxed_in": "r²SCAN+rVV10", "starting_structure": "a measured one from the Crystallography Open Database", "slab": {"atoms": 72, "thickness_A": 18.2, "surface_cell": {"a": 6.11, "b": 16.22, "gamma": 90.0}}}, "ground_state": {"method": "r²SCAN+rVV10", "program": "dft", "energy_above_hull_meV_per_atom": 1, "magnetic_order": "none"}, "notes_on_the_results": {"notes": ["Relaxing moves Hg atoms by up to 1.0 Å, so the values are of a face that has rearranged, and may no longer end as it was cut.", "The cut breaks 10.1 Tl–S (3.29 to 3.50 Å) and 4.0 Hg–S (2.49 to 2.68 Å) bonds per nm², besides 2.0 Tl–Tl (3.37 Å) contacts, for the two new faces together.", "The values leave out spin–orbit coupling, which takes the crystal's gap from 1.52 to 1.49 eV, and can move both band edges.", "The remaining notes are on the crystal's structure and ground state.", "Learned potentials relaxed some other structures of this formula and put them higher, and DFT didn't calculate them, so one may still be lower."]}, "run_times": {"this_property": ["The learned potential PET-OMat, first guess at the structure, which DFT may not use (24 atoms): 18 s on 4 vCPUs (AMD EPYC).", "The learned potential PET-OMat, screening and relaxations of candidate slabs, 3 runs (at most 128 atoms): from 1.8 min (1 face) to 10 min (13 faces) on 16 vCPUs, summing to 14 min.", "r²SCAN+rVV10 relaxation in a fixed cell, 8 runs (cell with vacuum): from 10 s (24 atoms, 9 k-points, 5 steps) to 64 s (72 atoms, 3 k-points, 7 steps) on 16 vCPUs, summing to 4.9 min.", "r²SCAN+rVV10 single point, 4 runs (24 atoms): from 20 s (16 k-points, cell with vacuum) to 45 s (32 k-points) on 4 vCPUs, summing to 1.9 min.", "r²SCAN+rVV10 single point, 11 runs: from 9 s (24 atoms, 40 k-points) to 71 s (72 atoms, 8 k-points, cell with vacuum) on 16 vCPUs, summing to 6.1 min.", "r²SCAN+rVV10 single point with band energies, 4 runs (cell with vacuum): from 50 s (48 atoms, 16 k-points, bands at 13 k-points) to 2.4 min (72 atoms, 8 k-points, bands at 17 k-points) on 16 vCPUs, summing to 6.5 min.", "r²SCAN+rVV10 single point with band energies (24 atoms, 16 k-points, bands at 1 k-point): 40 s on 4 vCPUs (Intel Xeon).", "HSE06 single point with band energies (24 atoms, 16 k-points, bands at 5 k-points): 51 s on 32 vCPUs (Intel Xeon).", "HSE06 single point, 4 runs (cell with vacuum): from 16 s (24 atoms, 4 k-points) to 56 s (48 atoms, 2 k-points) on 16 vCPUs (AMD EPYC), summing to 2.9 min.", "Together these used 9.8 vCPU-hours.", "These runs were for 4 cuts of its faces together."]}}